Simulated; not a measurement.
{"formula": "MgMoO4·H2O", "space_group": "P-1", "property": "point defect", "of": {"defect": "Mg on Mo's site"}, "method": {"name": "r²SCAN supercell at one k-point, searched from several starting structures in PBEsol, corrected for its size, and set against HSE06's band edges", "program": "VASP 6.6.1, with our DFT code for the band edges and the permittivity, and pydefect 0.10.1 for the correction"}, "notes": ["Charges from +4 to −4 were calculated, in a supercell of 90 atoms whose images lie 9.8 Å apart. There, at one mean-value k-point, away from Γ, VASP relaxed 35 defect structures with PBEsol, and then, with r²SCAN, the best at each charge that the defect held. A relaxation stops, often at its first step in the second functional, once it is predicted to gain under 4 meV more in the first or 8 meV in the second, and that gain is counted. One that runs out of steps may have up to 50 meV left. The size correction (after Kumagai and Oba) uses a static permittivity of 5.4 to 7.4 by axis.", "This Mg has no valence electron left to give once the defect's charge is −4, so at 0 the further holes are on the host's atoms. Only the nearest neighbours are listed, so longer bonds may be left out.", "The remaining notes are on the crystal's structure and ground state.", "In a wide-gap oxide of Ti, V, Nb, Ta, Mo or W, the gap in r²SCAN is typically 0 to 15% below the measured edge of absorption, by our tests."], "caution": "Some of these results are doubtful; see the notes after them.", "structure": {"cell": {"a": 5.656, "b": 5.832, "c": 6.889, "alpha": 100.8, "beta": 95.12, "gamma": 106.34}, "sites": [["Mg", "2i", 0.1405, 0.2092, 0.1937], ["Mo", "2i", 0.2449, 0.3787, 0.7489], ["O", "2i", 0.1202, 0.1386, 0.8758], ["O", "2i", 0.1428, 0.2687, 0.4944], ["O", "2i", 0.1425, 0.6342, 0.8303], ["O", "2i", 0.4085, 0.0295, 0.2173], ["O", "2i", 0.4243, 0.5292, 0.2066], ["H", "2i", 0.3691, 0.8525, 0.1895], ["H", "2i", 0.424, 0.9057, 0.8126]], "relaxed_in": "r²SCAN", "starting_structure": "a measured one from the Crystallography Open Database"}, "values": {"stable_charges": null, "transition_levels": null, "formation_energy_with_fermi_level_at_valence_band_top_eV": null, "formation_energy_with_fermi_level_in_mid_gap_eV": null}, "ground_state": {"method": "r²SCAN", "program": "our DFT code", "energy_above_hull_meV_per_atom": 0, "magnetic_order": "none"}, "notes_on_the_results": {"notes": ["The band edges are HSE06's, by our DFT code, 5.7 eV apart. Aligned by the mean electrostatic potential, HSE06's valence-band top lies 0.74 eV below r²SCAN's, and its conduction-band bottom 0.38 eV above r²SCAN's, whose gap is 4.57 eV with the supercell's settings. Unless it is said below, a deep level stays put while those edges move, so its depth changes by that edge's shift.", "The defect's levels aren't settled, since at a charge of +4 and +2 the whole cell rearranged. Started from the same rearrangement, the perfect supercell gains nothing that matters in PBEsol, so the rearrangement is the defect's own, and reaches too far for this cell.", "The study goes on without counting those runs of the defect, so none of the numbers below is settled. As the Fermi level rises through the gap, the defect's charge goes from +3 to +1, then 0, then −1, then −3. (+3/+1) lies 0.62 eV above the valence-band top and 5.07 eV below the conduction-band bottom. It takes more than one electron at once (negative U), and there the charge +2 lies 0.55 eV higher. (+1/0) lies 2.88 eV above the valence-band top and 2.82 eV below the conduction-band bottom. (0/−1) lies 3.82 eV above the valence-band top and 1.87 eV below the conduction-band bottom. (−1/−3) lies 4.14 eV above the valence-band top and 1.56 eV below the conduction-band bottom. It takes more than one electron at once, but there the charge −2 lies 0.04 eV higher, so near that a negative U isn't shown.", "At a charge of −3, with one unpaired electron and 92% of the atoms' spin on one O, it has 4 O at 1.87 to 1.99 Å, where Mo had 4 O at 1.73 to 1.80 Å, and lies 0.3 Å off the site, and one H atom has moved 1.3 Å towards the defect's site. At a charge of −1, with one unpaired electron and 97% of the atoms' spin on two O, it has 5 O at 1.89 to 2.23 Å, where Mo had 4 O at 1.73 to 1.80 Å, and lies 0.6 Å off the site, and one O atom has moved 1.3 Å off its site, and two O have formed a bond of 1.35 Å. At a charge of 0, it has 5 O at 1.91 to 2.25 Å, where Mo had 4 O at 1.73 to 1.80 Å, and lies 0.5 Å off the site, and 2 O atoms have moved 2.7 to 2.8 Å off their sites, and two O have formed a bond of 1.45 Å. At a charge of +1, with one unpaired electron and 97% of the atoms' spin on three O, it has 6 O at 1.91 to 2.31 Å, where Mo had 4 O at 1.73 to 1.80 Å (of which 1 O is now 2.55 Å away), and lies 0.7 Å off the site, and 2 O atoms have moved 2.6 Å off their sites, and two O have formed a bond of 1.35 Å. At a charge of +3, with one unpaired electron and 97% of the atoms' spin on two O, it has 5 O at 2.01 to 2.17 Å and 1 H at 2.45 Å, where Mo had 4 O at 1.73 to 1.80 Å (of which 3 O are now 2.89 to 3.49 Å away), and lies 1.9 Å off the site, and one O atom has moved 2.8 Å off its site, and two O have formed a bond of 1.25 Å.", "Formation energy, not settled: 5.42 eV with the Fermi level in mid-gap (1.33 eV at the valence-band top and 0.47 eV at the conduction-band bottom), under the conditions of growth that favour the defect most, with chemical potentials, counted from the elements at 0 K, of −5.16 eV for Mg and −5.49 eV for Mo, in equilibrium with O₂ gas at 1000 K and 1 bar, solid H₂O from the Materials Project and solid Mg₃Mo₂O₈(OH)₂ (structure by analogy). Under the conditions that favour it least, it costs 2.16 eV more.", "At a charge of 0 the defect can capture a hole from the valence-band top, which frees 2.88 eV. Its luminescence isn't settled, since its levels aren't, so these numbers are only for information. The atoms then move, by 5.2 amu^½ Å in mass-weighted distance, and give 1.79 eV to phonons, so the emission peaks at 1.08 eV. Of that relaxation, 0.33 eV is the correction for the cell's size, mostly for the ions' polarisation beyond it. The motion and its forces are only those within the cell. By the forces that set off that motion, the phonons' mean energy is 60 meV, and so the Huang–Rhys factor is 30. That makes the band 0.77 eV wide at half its height in the cold, and 0.85 eV at 300 K. The two states' parabolas cross 0.16 eV up, which is the classical barrier to capture without light. Any error in HSE06's gap passes into these energies.", "At a charge of +4, +2 and 0 at least one starting structure didn't settle, or rearranged the whole cell, and is left out.", "These further numbers aren't settled. Another state at a charge of +2 isn't counted, since the whole cell rearranged. If it is counted, then by r²SCAN's own states, at +4, +3, +2, +1, 0, −1, −2, −3 and −4, the uncounted state at a charge of +2 misses being stable by 0.25 eV."], "on_the_method": {"known_error": "This sort of defect wasn't checked systematically, but donors' levels deeper than 0.1 eV were 0.4 eV from measured ones on average, and anion vacancies' 0.6 eV; formation energies were 0.5 eV off for Schottky and Frenkel pairs, nearly all in halides, and a like calculation of neutral oxygen vacancies was 0.8 eV off."}}, "run_times": {"this_property": ["Our DFT code, r²SCAN single point (18 atoms, 48 k-points): 9 s on 4 vCPUs (AMD EPYC).", "Our DFT code, HSE06 single point with band energies (18 atoms, 30 k-points, bands at 4 k-points): 66 s on 16 vCPUs (AMD EPYC).", "Our DFT code, r²SCAN single point with band energies (18 atoms, 100 k-points, bands at 4 k-points): 9 s on 16 vCPUs (AMD EPYC).", "Our DFT code, r²SCAN DFPT Γ-point phonons, permittivity and Born charges with their ground state (18 atoms, 48 k-points, further k-points of its own for the field's response): 34 s on 16 vCPUs (AMD EPYC).", "pydefect, finite-size charge corrections, 43 runs: 2 to 3 s each on 4 vCPUs, summing to 1.8 min.", "Its runs, timed or not, include those on the perfect crystal, and any on an element, but not those behind its hull of competing phases."]}}